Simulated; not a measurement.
{"formula": "TlPb2LaBr8", "space_group": "P2/m", "property": "band gap", "method": {"name": "HSE06, without phonons or spin–orbit coupling, but for the values that name the coupling", "program": "dft", "known_error": "In our tests on ten halides of Tl or Pb, HSE06 without spin–orbit coupling missed the measured gap by 0.3 eV on average, either way."}, "notes": ["The change that spin–orbit coupling makes to the gap is from HSE06 made self-consistent with it.", "If this is a halide perovskite, its gap with the coupling is far too narrow: in our tests by 0.5 eV with germanium, and in static cubic cells by 1.1 to 2.1 with tin and 1.5 with lead.", "Coordinates of k are in the reciprocal axes of the conventional cell."], "values": {"band_gap_eV": 3.45, "gap_type": "indirect", "valence_top_at": "zone-boundary point k = (0, 0.5, 0)", "conduction_bottom_at": "zone-boundary point k = (0.5, 0, 0)", "least_direct_gap_eV": 3.82, "least_direct_gap_at": "zone-boundary point k = (0.5, 0.5, 0)", "band_gap_with_spin_orbit_eV": 2.88, "least_direct_gap_with_spin_orbit_eV": 3.19}, "structure": {"cell": {"a": 6.872, "b": 9.162, "c": 7.136, "beta": 90.55}, "sites": [["Tl", "1a", 0, 0, 0], ["Pb", "2l", 0.5, 0.2446, 0.5], ["La", "1b", 0, 0.5, 0], ["Br", "2m", 0.2554, 0, 0.6245], ["Br", "2n", 0.2378, 0.5, 0.6543], ["Br", "4o", 0.2599, 0.2719, 0.1451]], "relaxed_in": "r²SCAN+rVV10", "starting_structure": "a calculated one from the Alexandria database"}, "ground_state": {"method": "r²SCAN+rVV10", "program": "dft", "energy_above_hull_meV_per_atom": 91, "band_gap_eV": 3.0, "band_gap_with_spin_orbit_eV": 2.46, "magnetic_order": "none"}, "run_times": {"this_property": ["HSE06 single point with band energies, 2 runs (12 atoms): 14 s (8 k-points, bands at 3 k-points) and 28 s (24 k-points, bands at 7 k-points) on 16 vCPUs (Intel Xeon).", "HSE06+SOC single point with band energies (12 atoms, 8 k-points, bands at 3 k-points): 1.7 min on 16 vCPUs (Intel Xeon).", "Together these used 39 vCPU-minutes."]}}